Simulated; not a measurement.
{"formula": "NiNb3S6", "space_group": "P6_322", "property": "phonon-limited electrical resistivity", "method": {"name": "An attempt at harmonic phonons and their coupling to each spin's electrons by linear response in PBEsol, without spin–orbit coupling, and then at the Boltzmann equation with the spins held as they came out, whose result our own script scales to the converged plasma energies", "program": "dft"}, "notes": ["Magnons and disorder of the spins are left out. They add to the resistivity and mix the two spins' currents, the more so the nearer the ordering temperature is, which isn't calculated here.", "These numbers are for spins that are held in order, which can itself make directions differ. If the real crystal orders only below 300 K, or not at all, then at 300 K its current isn't polarised, and any disordered moments may scatter more than the phonons do.", "It's in PBEsol since we don't run r²SCAN's linear response on magnets.", "The remaining notes are on the crystal's structure and ground state.", "Without a U, r²SCAN can turn an insulating sulfide or selenide with moments into a metal, as r²SCAN did GaV₄S₈ in our tests, though most such metals had no gap in HSE06 either.", "r²SCAN can give a metal moments that are too large, or that the real one lacks, and can choose the wrong order."], "caution": "Some of these results are doubtful; see the notes after them.", "values": {"resistivity_300K_microohm_cm": null}, "structure": {"cell": {"a": 5.801, "c": 11.974}, "sites": [["Ni", "2c", "1/3", "2/3", 0.25], ["Nb", "2a", 0, 0, 0], ["Nb", "4f", "1/3", "2/3", 0.5032], ["S", "12i", -0.0022, 0.3321, 0.6301]], "relaxed_in": "r²SCAN", "starting_structure": "a measured one from the Crystallography Open Database"}, "measured": ["The measured Néel temperature is 95 K, by resistivity and magnetic susceptibility, on a single crystal (Utsumi Boucher et al., arXiv:2401.05884, 2024)."], "ground_state": {"method": "r²SCAN", "program": "dft", "energy_above_hull_meV_per_atom": 0, "magnetic_order": "antiferromagnetic"}, "notes_on_the_results": {"notes": ["No value is given. PBEsol loses or turns 50% of its moments, so the response would be of another state than the ground state's. Either state may be the real one.", "Its moments change by 24% with the smearing and k-points of the linear response, so they are too fragile for it. The run's numbers follow all the same. They may be far off.", "The DFT code relaxed the crystal again in PBEsol, starting from the ground state's magnetic order, where its volume is 5.8% smaller. The moments within its atoms' spheres are 47% below the ground state's. Linear response gave its harmonic phonons and their coupling to each spin's electrons, on a mesh that stands for a supercell 11 Å wide.", "With the spins held as they came out, the Boltzmann equation gives a perfect crystal 428 μΩ cm from phonons at 300 K, as the inverse of its mean conductivity. Its principal values are 306, 443 and 677. The mean free path, weighted by the current, is 1.09 nm. That is so short that a real crystal's resistivity would begin to saturate.", "Carriers, in PBEsol: those of each spin have a plasma energy of 0.97 eV and 0.39 states per eV per atom, with λ = 0.69 and λ_tr = 0.72. λ_tr counts each collision by how much it turns the current.", "The two spins conduct alike along every direction, so the current isn't polarised.", "By Drude's formula, the resistivity is scaled from the plasma energies on the Fermi surface's mesh to the converged ones. On half as many points along each axis of that mesh, it differs by up to 11%. For any spin that carries much of the current, the full mesh's density of states is within 3% of the converged one. The phonons' own mesh wasn't refined. At q = (0, 0, 0.5), q = (0, 0.25, 0), q = (0, 0.25, 0.5), q = (0.5, 0, 0.5), q = (0.5, −0.25, 0) and q = (0.5, −0.25, 0.5) in the reciprocal axes of the cell that is given, where a distortion would double the magnetic cell, the phonons are merely interpolated, so an instability there could be missed."], "on_the_method": {"known_error": "It leaves out magnons and disorder of the spins, and in our tests it gave 0.24 to 0.79 times the measured resistivities of seven magnets that are ordered at 300 K, and Fe's current a polarisation of 21%, against 77% measured in a film (arXiv:2412.20531). Those runs had passed the checks that this one failed."}}, "run_times": {"this_property": ["PBEsol single point (40 atoms, 16 k-points, spin-polarised): 66 s on 4 vCPUs (AMD EPYC).", "PBEsol single point (40 atoms, 144 k-points, spin-polarised): 82 s on 16 vCPUs (AMD EPYC).", "PBEsol relaxation (40 atoms, 60 k-points, spin-polarised, 6 steps): 72 s on 16 vCPUs (AMD EPYC).", "PBEsol DFPT electron–phonon coupling with its ground state and Boltzmann resistivity (40 atoms, 54 k-points, 2-point q-mesh, 1,024-point fine k- and q-mesh, spin-polarised): 6.6 h on 60 vCPUs (AMD EPYC).", "Together these used 394 vCPU-hours."]}}